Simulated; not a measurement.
{"formula": "SmRu4Sn6", "space_group": "I-42m", "property": "Mössbauer parameters", "of": {"nucleus": "119Sn"}, "method": {"name": "r²SCAN", "program": "our DFT code", "known_error": "In our tests its isomer shifts missed 27 measured ones by 0.12 mm/s on average, and its splittings were typically a quarter off, and too large for tin(II)."}, "notes": ["The parameters are for atoms at rest. Velocities are for the γ ray of 23.87 keV. The splitting has the sign of eQVzz, for the excited level's tabulated quadrupole moment Q of −132 mb (Stone, IAEA, INDC(NDS)-0833, 2021). A site's number counts its element's sites in the structure's order.", "The isomer shift is against CaSnO₃ or SnO₂, from the density at the nucleus by a straight line that is fitted to the measured shifts of 27 sites. How well it ranks similar crystals hasn't been tested. Any hyperfine field from the 4f moments of Sm is left out.", "Spin–orbit coupling is left out, which can move the gradients at and beside Sn. In our tests it moved some heavy elements' by next to nothing, and Bi's in Bi₂Se₃ by over half.", "The remaining notes are on the crystal's structure and ground state.", "Sm is calculated as trivalent, with its 4f electrons held in the core, so their moment and levels are left out. Its PAW file is pslibrary's, regenerated with an added f projector that was set by agreement with VASP.", "The ground state's values with spin–orbit coupling are our DFT code's without it, plus the changes that VASP finds in r²SCAN, since our DFT code can't add it with our PAW files that hold 4f electrons in the core."], "values": {"sites": {"Sn1": {"isomer_shift_mm_per_s": 1.8, "quadrupole_splitting_mm_per_s": -2.06, "Vzz_1e21_V_per_m2": 22.8, "asymmetry": 0.75, "Vzz_axis": "along c"}, "Sn2": {"isomer_shift_mm_per_s": 1.91, "quadrupole_splitting_mm_per_s": 2.22, "Vzz_1e21_V_per_m2": -26.8, "asymmetry": 0.05, "Vzz_axis": "towards a neighbouring Ru"}}, "mean_isomer_shift_mm_per_s": 1.88}, "structure": {"cell": {"a": 6.886, "c": 9.797}, "sites": [["Sm", "2a", 0, 0, 0], ["Ru", "8i", 0.1728, 0.1728, 0.4219], ["Sn", "4c", 0, 0.5, 0], ["Sn", "8i", 0.1759, 0.1759, 0.7053]], "relaxed_in": "r²SCAN", "starting_structure": "a calculated one from the Materials Project"}, "ground_state": {"method": "r²SCAN", "program": "our DFT code", "energy_above_hull_meV_per_atom": 0, "magnetic_order_without_4f_moments": "none"}, "notes_on_the_results": {"notes": ["By Löwdin's projections, Sn1's valence shell holds 1.35 s and 2.59 p electrons, of which the p orbital along the axis of Vzz holds 0.72 electrons, and the two across it 0.94 each on average; Sn2's valence shell holds 1.40 s and 2.56 p electrons, of which the p orbital along the axis of Vzz holds 1.00 electrons, and the two across it 0.78 each on average. These counts move charge from anions to cations, so they compare only between sites with like neighbours, and to about 0.03 electron. In our tests such counts followed large changes of a gradient, but not always those of about 10%. In a few test crystals an s electron was worth about +3.6 mm/s of shift, and a p electron −0.4."]}, "run_times": {"this_property": ["Our DFT code, r²SCAN single point with electric field gradients (11 atoms, 800 k-points): 18 s on 16 vCPUs (AMD EPYC).", "Our DFT code, r²SCAN single point with electric field gradients (11 atoms, 7×7×7 k-mesh): 44 s on 4 vCPUs (AMD EPYC).", "Our DFT code, r²SCAN single point (11 atoms, 7×7×7 k-mesh): 49 s on 4 vCPUs (AMD EPYC).", "Together these used 11 vCPU-minutes."]}}